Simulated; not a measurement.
{"material": "amorphous SiO₂/largely crystalline HfO₂ with an oxide layer of 50% Ge and 50% Rb, at 3.6×10¹⁴ cations/cm²", "family": "thinner and thicker dipole layers between amorphous silica and largely crystalline hafnia", "design": {"dopant": "Rb", "codopant": "Ge", "share": 50, "cations": 4}, "added_cations_1e14_per_cm2": {"Ge": 1.81, "Rb": 1.81}, "method": "Learned potentials made this structure. NEP89 quenched the two films, and PET-MAD relaxed them, and then, with every mass set to 25 u, melted the middle of the stack at 5000 K, held it at 3200 K for 4.5 ps, cooled it to 1400 K in 9 ps and then to 100 K, and relaxed it. r²SCAN at 500 eV (PAW, Γ point, dipole correction) then relaxed it for up to 12 steps, towards 0.12 eV/Å. Atoms tagged 0 stayed where the potentials put them, and those tagged 2 moved as one body. The undoped stacks' and crystalline oxides' values were calculated beforehand in the DFT code, with the same PAW files. A threshold shift is the vacuum step of a blank, which is the same stack with a layer of HfO₂, less this stack's. The blank's layer has as many cations as this one. What HSE06 adds to the blank is taken from a blank with eight. No cell was tested for whether bonds still join the silica to the hafnia.", "check_against_measurements": "At this dose the method failed its check. With La, Al and Y, mean shifts from the blank were 0.165 V off, where predicting no shift gives 0.166, though the three came out in the measured order. From the stack with no layer, which wasn't the check's zero, they were 0.05 V off. The measured values were interpolated or scaled from other doses, and the other elements and quantities are unchecked at this one. No measured shift was compared for Ge. No measured shift was compared for Rb.", "limits": "There is no silicon channel, gate metal or fixed charge, and the layer was put at the interface by hand. The potentials have no explicit long-range electrostatics. PET-MAD's energies favour large dipoles more than r²SCAN's do, so it probably exaggerates differences between layers. The slab's free faces can set its gap. The melt's height is fixed by an assumed volume for each oxide, which the added thickness mostly repeats.", "note": "This is one small glass. Its step scatters from glass to glass by 0.6 to 1.2 V, depending on the layer, so only the mean of many is a prediction. A state's shares are as the DFT code divides it among the atoms, and another division would give other shares.", "zero_of_the_shifts": "The blank only adds HfO₂ to HfO₂, which should shift nothing, yet its vacuum step lies 0.21 ± 0.05 V from that of the stack with no layer, for an unknown cause. So the zero of these shifts is unsure by about that much, and those from the blank were mostly more negative than the measured ones.", "threshold_shift_of_all_cells_V": {"mean": -0.811, "standard_error": 0.086, "cells": 125, "mean_from_the_stack_with_no_layer": -0.596}, "r2SCAN": {"vacuum_step_hafnia_less_silica_eV": -0.776, "slab_gap_eV": 3.393, "highest_filled_state_shares": {"Si": 0.0, "O": 0.95, "Hf": 0.01, "Ge": 0.03, "Rb": 0.01}, "lowest_empty_state_shares": {"Si": 0.01, "O": 0.55, "Hf": 0.07, "Ge": 0.36, "Rb": 0.01}, "threshold_shift_V": -0.88, "largest_force_left_eV_per_angstrom": 0.564, "dopants": {"Ge": {"effective_coordination_number": 3.73, "oxygen_bond_angstrom": 1.764, "share_of_its_oxygens_on_Si": 0.0, "share_of_its_oxygens_on_Hf": 0.88}, "Rb": {"effective_coordination_number": 6.31, "oxygen_bond_angstrom": 2.952, "share_of_its_oxygens_on_Si": 0.31, "share_of_its_oxygens_on_Hf": 0.62}}, "Si_O_Si_bridges": 48, "oxygens_on_one_Si": 0, "O_O_bonds": 0}, "structure_from_the_learned_potentials": {"cell_angstrom": [10.5, 10.5, 28.0], "elements": "Si O O Si O O Si O O O O O O O O O O O Si Si O Si O O O O Si Si O O Si O O Si Si O Si O Si Si O O O O Si Si O O O O O O O Si Si O O O Si Si Si O O Si O O O Si O O O Si O O O O Hf O O O O Hf O O O O Hf O O O O O O Hf O Hf O O Hf O O O O Hf Hf Hf Hf Hf O Hf Hf Hf Hf O Hf Hf Hf O Hf O O O O Hf O Hf O O O O O O O O O O Hf O O Hf O Hf O O O Ge O Ge O Rb O Rb O", "tags": "001001101000110110010000100110111011001001111000011011011100100101110101111211211112112222121222212212221121211121221122111221112212122211222112111111111", "positions_angstrom": [[9.808, 4.388, 6.065], [6.827, 3.411, 7.859], [9.718, 6.684, 12.147], [0.954, 9.727, 6.513], [6.502, 7.398, 5.517], [4.893, 6.742, 9.942], [2.993, 4.505, 9.222], [2.878, 5.903, 8.421], [8.606, 7.614, 9.85], [0.759, 0.532, 5.527], [5.803, 4.938, 6.069], [9.678, 7.114, 7.521], [5.344, 5.621, 12.266], [4.289, 1.15, 11.59], [9.866, 4.404, 7.68], [3.024, 8.346, 9.271], [9.58, 1.302, 12.018], [4.779, 7.23, 7.354], [6.358, 0.833, 6.501], [8.62, 0.23, 11.218], [8.28, 4.0, 5.671], [10.03, 7.358, 5.958], [0.396, 3.266, 5.573], [7.738, 0.859, 7.4], [6.333, 4.511, 10.124], [0.888, 8.255, 5.832], [6.811, 3.658, 6.263], [9.679, 7.91, 11.053], [2.408, 9.888, 11.318], [4.859, 0.7, 7.217], [10.446, 4.047, 9.117], [3.098, 7.31, 11.719], [6.141, 2.986, 12.225], [3.263, 0.778, 7.651], [5.822, 3.378, 9.092], [3.287, 4.828, 10.803], [3.914, 7.117, 8.697], [10.159, 9.804, 7.535], [5.827, 1.604, 11.402], [6.037, 6.415, 6.712], [4.265, 3.652, 8.678], [10.393, 3.855, 12.253], [5.965, 1.945, 9.812], [1.555, 3.84, 9.054], [4.147, 6.136, 11.261], [0.844, 1.93, 6.378], [7.196, 6.24, 7.871], [6.655, 10.052, 5.52], [10.175, 5.834, 5.391], [1.648, 1.89, 11.366], [9.893, 5.226, 10.101], [2.39, 1.992, 6.941], [0.719, 8.078, 10.567], [2.859, 0.881, 10.872], [7.415, 8.677, 5.914], [9.083, 9.26, 11.74], [9.993, 2.731, 9.956], [3.083, 0.955, 9.261], [9.21, 0.554, 8.046], [8.287, 7.394, 8.289], [0.107, 2.426, 11.433], [6.299, 2.237, 5.656], [8.869, 8.301, 5.27], [2.299, 8.395, 10.74], [10.222, 1.77, 7.577], [7.959, 4.875, 12.135], [7.063, 0.543, 11.666], [6.45, 4.494, 11.729], [7.6, 8.695, 7.556], [8.916, 0.313, 9.626], [2.43, 9.941, 7.181], [9.508, 5.131, 11.687], [6.304, 0.206, 19.127], [6.099, 4.059, 15.249], [6.285, 7.956, 18.973], [6.303, 8.992, 22.719], [6.366, 4.162, 17.285], [9.878, 9.769, 15.241], [2.805, 8.995, 22.721], [9.795, 5.427, 19.081], [7.872, 8.188, 16.992], [9.499, 9.36, 17.347], [7.889, 0.21, 17.109], [4.549, 6.589, 20.717], [3.151, 3.934, 15.196], [4.702, 8.173, 16.991], [4.548, 2.591, 22.293], [9.801, 6.553, 22.678], [1.051, 9.314, 20.908], [2.801, 3.74, 22.73], [6.324, 5.432, 19.039], [6.299, 1.298, 22.664], [6.314, 2.711, 18.791], [2.802, 10.429, 21.187], [1.044, 1.344, 20.708], [6.303, 10.43, 21.191], [4.547, 1.339, 20.707], [0.995, 5.499, 17.07], [9.802, 10.433, 21.194], [9.803, 8.997, 22.726], [4.559, 5.4, 17.149], [4.552, 9.312, 20.902], [8.052, 1.342, 20.712], [4.553, 7.845, 22.297], [1.079, 1.585, 18.509], [8.053, 1.614, 18.594], [1.049, 2.591, 22.298], [2.717, 4.196, 17.167], [6.296, 3.74, 22.72], [1.043, 6.852, 18.554], [7.992, 6.776, 18.603], [9.804, 4.157, 17.503], [8.054, 7.846, 22.298], [8.078, 5.454, 17.073], [6.3, 5.18, 21.197], [2.8, 5.181, 21.203], [4.531, 6.754, 18.591], [2.797, 7.955, 18.682], [1.052, 7.848, 22.303], [9.799, 1.301, 22.668], [4.609, 2.856, 16.967], [2.812, 0.192, 19.019], [4.656, 0.18, 17.167], [9.801, 5.183, 21.204], [8.055, 6.592, 20.716], [3.052, 9.433, 17.316], [9.816, 0.17, 18.918], [4.988, 1.557, 14.309], [8.052, 4.066, 20.911], [8.055, 9.314, 20.905], [2.752, 5.465, 19.027], [2.802, 6.552, 22.674], [9.823, 2.702, 18.928], [2.797, 1.298, 22.659], [1.05, 4.067, 20.916], [6.304, 6.55, 22.668], [6.272, 9.406, 17.583], [9.727, 7.91, 18.772], [4.547, 4.063, 20.906], [8.05, 2.594, 22.298], [9.799, 3.742, 22.73], [4.543, 1.612, 18.603], [2.788, 2.73, 18.68], [1.047, 6.594, 20.72], [0.888, 8.366, 16.937], [1.048, 9.606, 15.516], [2.681, 9.302, 15.184], [4.649, 3.0, 15.08], [0.919, 3.0, 16.996], [6.109, 6.764, 14.798], [1.328, 0.312, 16.893], [7.824, 1.586, 14.545], [8.161, 2.963, 17.028]]}, "structure_after_r2SCAN": {"cell_angstrom": [10.5, 10.5, 28.0], "elements": "Si O O Si O O Si O O O O O O O O O O O Si Si O Si O O O O Si Si O O Si O O Si Si O Si O Si Si O O O O Si Si O O O O O O O Si Si O O O Si Si Si O O Si O O O Si O O O Si O O O O Hf O O O O Hf O O O O Hf O O O O O O Hf O Hf O O Hf O O O O Hf Hf Hf Hf Hf O Hf Hf Hf Hf O Hf Hf Hf O Hf O O O O Hf O Hf O O O O O O O O O O Hf O O Hf O Hf O O O Ge O Ge O Rb O Rb O", "tags": "001001101000110110010000100110111011001001111000011011011100100101110101111211211112112222121222212212221121211121221122111221112212122211222112111111111", "positions_angstrom": [[9.808, 4.388, 6.065], [6.827, 3.411, 7.859], [9.767, 6.685, 12.13], [0.954, 9.727, 6.513], [6.502, 7.398, 5.517], [4.9, 6.757, 9.929], [3.002, 4.506, 9.225], [2.878, 5.903, 8.421], [8.615, 7.613, 9.847], [0.759, 0.532, 5.527], [5.803, 4.938, 6.069], [9.678, 7.114, 7.521], [5.373, 5.665, 12.227], [4.29, 1.162, 11.645], [9.866, 4.404, 7.68], [3.03, 8.355, 9.254], [9.676, 1.278, 12.005], [4.779, 7.23, 7.354], [6.358, 0.833, 6.501], [8.669, 0.247, 11.211], [8.28, 4.0, 5.671], [10.03, 7.358, 5.958], [0.396, 3.266, 5.573], [7.738, 0.859, 7.4], [6.348, 4.537, 10.092], [0.888, 8.255, 5.832], [6.811, 3.658, 6.263], [9.696, 7.912, 11.048], [2.423, 9.9, 11.298], [4.859, 0.7, 7.217], [10.467, 4.049, 9.112], [3.091, 7.323, 11.7], [6.093, 3.089, 12.283], [3.263, 0.778, 7.651], [5.828, 3.354, 9.124], [3.297, 4.849, 10.8], [3.914, 7.117, 8.697], [10.159, 9.804, 7.535], [5.857, 1.614, 11.596], [6.037, 6.415, 6.712], [4.265, 3.652, 8.678], [10.462, 3.872, 12.239], [5.96, 1.99, 9.963], [1.571, 3.829, 9.032], [4.16, 6.163, 11.251], [0.844, 1.93, 6.378], [7.196, 6.24, 7.871], [6.655, 10.052, 5.52], [10.175, 5.834, 5.391], [1.701, 1.922, 11.338], [9.943, 5.235, 10.091], [2.39, 1.992, 6.941], [0.725, 8.097, 10.538], [2.902, 0.891, 10.875], [7.415, 8.677, 5.914], [9.107, 9.264, 11.74], [10.015, 2.738, 9.958], [3.123, 0.948, 9.26], [9.21, 0.554, 8.046], [8.287, 7.394, 8.289], [0.16, 2.439, 11.428], [6.299, 2.237, 5.656], [8.869, 8.301, 5.27], [2.304, 8.409, 10.719], [10.222, 1.77, 7.577], [8.002, 4.87, 12.068], [7.151, 0.575, 11.668], [6.477, 4.536, 11.692], [7.6, 8.695, 7.556], [8.949, 0.308, 9.619], [2.43, 9.941, 7.181], [9.553, 5.134, 11.677], [7.247, -0.934, 19.336], [6.972, 3.014, 15.439], [7.221, 6.807, 19.231], [7.235, 7.837, 22.936], [7.328, 3.053, 17.424], [10.865, 8.651, 15.489], [3.737, 7.84, 22.938], [10.731, 4.279, 19.303], [8.806, 7.02, 17.244], [10.412, 8.194, 17.55], [8.808, -0.953, 17.317], [5.482, 5.434, 20.934], [4.013, 3.038, 15.411], [5.608, 6.993, 17.28], [5.48, 1.436, 22.51], [10.733, 5.398, 22.895], [1.983, 8.159, 21.125], [3.733, 2.585, 22.948], [7.269, 4.278, 19.248], [7.231, 0.143, 22.881], [7.209, 1.564, 18.883], [3.734, 9.274, 21.405], [1.976, 0.188, 20.925], [7.235, 9.274, 21.408], [5.479, 0.184, 20.925], [1.925, 4.382, 17.303], [10.735, 9.278, 21.411], [10.735, 7.842, 22.943], [5.487, 4.202, 17.438], [5.484, 8.157, 21.119], [8.984, 0.187, 20.929], [5.485, 6.69, 22.515], [2.022, 0.441, 18.74], [8.977, 0.466, 18.787], [1.981, 1.436, 22.515], [3.638, 3.042, 17.448], [7.228, 2.585, 22.938], [1.972, 5.716, 18.803], [8.93, 5.619, 18.831], [10.74, 3.01, 17.726], [8.986, 6.69, 22.516], [9.03, 4.283, 17.312], [7.232, 4.025, 21.414], [3.732, 4.026, 21.421], [5.482, 5.588, 18.854], [3.733, 6.792, 18.969], [1.984, 6.692, 22.52], [10.732, 0.146, 22.886], [5.422, 1.62, 17.009], [3.741, -0.962, 19.237], [5.601, -1.006, 17.37], [10.734, 4.028, 21.422], [8.987, 5.436, 20.933], [3.975, 8.259, 17.604], [10.78, -0.971, 19.082], [5.696, 0.934, 13.921], [8.984, 2.91, 21.128], [8.988, 8.159, 21.123], [3.668, 4.301, 19.245], [3.734, 5.397, 22.891], [10.746, 1.558, 19.142], [3.729, 0.143, 22.876], [1.983, 2.912, 21.133], [7.237, 5.394, 22.886], [7.207, 8.218, 17.823], [10.664, 6.766, 18.99], [5.479, 2.907, 21.123], [8.982, 1.439, 22.515], [10.731, 2.587, 22.947], [5.477, 0.453, 18.775], [3.754, 1.576, 18.935], [1.98, 5.439, 20.937], [1.877, 7.309, 17.233], [2.043, 8.525, 15.76], [3.64, 8.057, 15.413], [5.471, 2.07, 15.163], [1.875, 1.859, 17.246], [5.156, 5.598, 14.996], [2.419, -0.737, 17.036], [8.504, 0.394, 14.718], [9.113, 1.791, 17.199]]}, "run_times": ["melt and quench of 2 cells with the learned potential PET-MAD, 64 runs (153 atoms): 1,929 to 5,661 s each on 4 vCPUs (AMD EPYC, Intel Xeon).", "r²SCAN relaxation, 128 runs (153 atoms): 96 to 841 s each on 16 vCPUs (AMD EPYC, Intel Xeon).", "HSE06 single point, 4 runs (153 atoms): 446 to 728 s each on 16 vCPUs (AMD EPYC, Intel Xeon)."]}